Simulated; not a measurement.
{"formula": "MnNi4Al3", "space_group": "R-3m", "property": "magnetocrystalline anisotropy and orbital moments", "method": {"name": "r²SCAN with spin–orbit coupling, in the projected form, by second variation, summed by tetrahedra", "program": "dft", "known_error": "On 20 ferromagnetic metals in our tests, given their measured structures and orders, it had the measured easy direction for 16 and the anisotropy constant within a factor of two for 10, but another order can reverse its sign. r²SCAN has no unique form for spins that can tilt. On 60 random magnets with small cells, in the DFT code but with smearing, older PAW data and coarser k-meshes, the spin–orbit part in its multicollinear form, which we trust less, differed from the projected form's by a median of 21%, and had the other sign for 6. In the projected form, second variation came within 10% of self-consistent runs for 56 of the 58 of those that had both."}, "notes": ["The anisotropy is for 0 K, and includes the dipolar energy. We haven't tested the orbital moments against measurements.", "An element's sites are numbered as they come in the structure.", "The remaining notes are on the crystal's structure and ground state.", "r²SCAN can give a metal moments that are too large, or that the real one lacks, and can choose the wrong order."], "caution": "The crystal's structure or ground state is in some doubt; see the notes after the results.", "structure": {"cell": {"a": 4.056, "c": 19.971}, "sites": [["Mn", "3a", 0, 0, 0], ["Ni", "6c", 0, 0, 0.1266], ["Ni", "6c", 0, 0, 0.3759], ["Al", "3b", 0, 0, 0.5], ["Al", "6c", 0, 0, 0.251]], "relaxed_in": "r²SCAN", "starting_structure": "a calculated one from the Alexandria database"}, "values": {"anisotropy_constant_MJ_per_m3": -0.23, "anisotropy_energy_meV_per_magnetic_atom": -0.14, "easy_plane_at_right_angles_to": "c", "direction_is_clear_of_the_k_point_error": true, "orbital_moments_μB": {"spins along c": {"Mn": 0.017, "Ni1": 0.008, "Ni2": 0.026}, "spins along a": {"Mn": 0.015, "Ni1": 0.01, "Ni2": 0.026}}}, "ground_state": {"method": "r²SCAN", "program": "dft", "energy_above_hull_meV_per_atom": 10, "magnetic_order": "antiferromagnetic", "kind_of_order_is_decided_in_this_method": false}, "notes_on_the_results": {"notes": ["In the calculated order, spins are parallel out to 7.02 Å, and opposed in all of the Mn–Mn pairs at 7.06 Å and in none at 8.11 Å. The real crystal's pattern can be another.", "Spin–orbit coupling is added to the collinear state by second variation. In r²SCAN the spin moments within atomic spheres are Mn ±3.63, Ni1 ±0.18, Ni2 ±0.49 μB. The magnetic atoms are taken to be those of Mn.", "The spins lie in the plane at right angles to c. Along c they cost 0.136 meV per magnetic atom more, so K = −0.231 MJ/m³, to within about 0.005 from the k-points and how they are summed.", "In meV per magnetic atom, the energy along a less that along c is made of +0.016 from spin–orbit coupling in second variation with smearing, −0.002 from removing the smearing and −0.151 from the dipolar fields between the atoms (without a sample's shape). Half the change in each element's spin–orbit energy is Mn +0.010, Ni +0.007, Al −0.001. That splits what two elements cause together equally between them, and would add up to the first part if second order were exact.", "Orbital moments are means over a site's atoms, projected on orthogonalised (Löwdin) atomic orbitals, in second variation, and positive where parallel to the atom's spin.", "The dipolar part is summed over the spin density of the run without spin–orbit coupling. It leaves out each atom's field on itself, taking an atom to be all the points that lie nearest to it. With touching spheres as the atoms, it would be −0.150 meV per magnetic atom, in place of −0.151.", "In its projected form, r²SCAN sees the spin density only along the direction that is being tested, so a tilt of the spins away from that direction has no exchange field.", "The finest k-mesh has 2,048 points. The directions' energies are summed on it by tetrahedra, which have no smearing but converge more slowly with the k-mesh. The density, the spin and orbital moments and the elements' shares have a Gaussian smearing of 0.1 eV. The PAW data and the cutoff, of 528 eV, are the defaults of the DFT code.", "The remaining notes are on the crystal's structure and ground state.", "The magnetic order is undecided, since the lowest states are too close to rank with confidence."]}, "run_times": {"this_property": ["r²SCAN single point (16 atoms, 256 k-points, spin-polarised): 56 s on 4 vCPUs (Intel Xeon).", "NumPy and SciPy, dipolar sum over the spin density: 17 s on 4 vCPUs (Intel Xeon).", "r²SCAN single point with force-theorem magnetic anisotropy, continued from the converged state, 2 runs (16 atoms, 256 k-points, spin-polarised): 2.0 min and 8.3 min (2,048-point k-mesh for the non-self-consistent bands) on 4 vCPUs (Intel Xeon).", "Together these used 46 vCPU-minutes."]}}